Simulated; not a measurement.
{"formula": "TbPS4", "space_group": "I4_1/acd", "property": "surface energy and band edges", "of": {"face": "(2 1 3)", "termination": "S (out of PS), with 2 S (out of Tb2S2) at 0.20 Å, S at 0.48 Å, 2 S at 0.95 Å, 2 Tb (out of Tb2S2) at 1.25 Å, P (out of PS) at 1.59 Å and P3S3 at 1.95 Å beneath it as cut"}, "method": {"name": "r²SCAN on a slab, with HSE06 for the band edges that are marked so", "program": "our DFT code", "known_error": "In our tests on ten faces, ionisation energies were on average 0.4 eV off in HSE06 and 0.8 in r²SCAN, and up to 1.1 and 1.7 too low (MgO), and seven faces' affinities 0.3 and 0.4 eV off on average, and up to 0.9 and 1.2; the surface energy is untested."}, "notes": ["The band edges are the crystal's own, and leave out the face's states in the gap.", "The cut isn't flat, but goes round some atoms.", "The cut breaks 8.3 Tb–S (2.83 to 3.01 Å) bonds per nm², for the two new faces together.", "The band edges leave out the 4f levels of Tb, which may really lie in the gap and set the ionisation energy or the affinity.", "The slab is bare and stoichiometric. A learned potential (PET-OMat) chose its cut and starting positions, from which r²SCAN relaxed it, with its middle held. A reconstruction may have been missed.", "The remaining notes are on the crystal's structure and ground state.", "Tb is calculated as trivalent, with its 4f electrons held in the core, so their moment and levels are left out. Its PAW file is pslibrary's, regenerated with an added f projector that was set by agreement with VASP.", "The gap in r²SCAN is usually too narrow, but the 4f levels that are left out, above all Pr's and Tb's, can really lie inside a wide gap, and make the real one narrower still."], "structure": {"origin_choice": 2, "cell": {"a": 10.755, "c": 19.102}, "sites": [["Tb", "8a", 0, 0.25, 0.375], ["Tb", "8b", 0, 0.25, 0.125], ["P", "16e", 0.0376, 0, 0.25], ["S", "32g", 0.0662, 0.0038, 0.839], ["S", "32g", 0.0884, 0.1134, 0.0031]], "relaxed_in": "r²SCAN", "starting_structure": "a measured one from the Crystallography Open Database", "slab": {"atoms": 240, "thickness_A": 19.2, "surface_cell": {"a": 12.21, "b": 24.05, "gamma": 78.6}}}, "values": {"surface_energy_J_per_m2": 0.29, "ionisation_energy_eV": 6.73, "electron_affinity_eV": 4.15, "ionisation_energy_hse06_eV": 7.15, "electron_affinity_hse06_eV": 3.93, "gap_at_face_eV": 2.4, "filled_surface_states_above_valence_top_eV": 0.18, "tensile_surface_stress_averaged_over_directions_N_per_m": 0.0, "outer_atoms_move_out_from_slab_middle_A": {"S": -0.42}}, "ground_state": {"method": "r²SCAN", "program": "our DFT code", "energy_above_hull_meV_per_atom": 0, "magnetic_order_without_4f_moments": "none"}, "run_times": {"this_property": ["The learned potential PET-OMat, first guess at the structure, which DFT may not use (48 atoms): 14 s on 4 vCPUs (AMD EPYC).", "The learned potential PET-OMat, screening and relaxations of candidate slabs, 5 runs: from 10 s (at most 128 atoms) to 9.1 min (at most 200 atoms, 6 faces) on 16 vCPUs (AMD EPYC), summing to 24 min.", "Our DFT code, r²SCAN relaxation in a fixed cell, 6 runs (cell with vacuum): from 60 s (96 atoms, 4 k-points, 6 steps) to 7.4 min (240 atoms, 2 k-points, 6 steps) on 16 vCPUs, summing to 17 min.", "Our DFT code, r²SCAN single point, 12 runs: from 14 s (48 atoms, 14 k-points) to 2.9 min (144 atoms, 4 k-points, cell with vacuum) on 16 vCPUs, summing to 11 min.", "Our DFT code, r²SCAN single point (48 atoms, 12 k-points): 33 s on 4 vCPUs (Intel Xeon).", "Our DFT code, r²SCAN single point with band energies, 4 runs: from 11 s (48 atoms, 16 k-points, bands at 1 k-point) to 14 min (240 atoms, 2 k-points, bands at 10 k-points, cell with vacuum) on 16 vCPUs, summing to 22 min.", "Our DFT code, r²SCAN single point with band energies (48 atoms, 2×2×2 k-mesh, bands at 1 k-point): 24 s on 4 vCPUs (Intel Xeon).", "Our DFT code, HSE06 single point with band energies (48 atoms, 2×2×2 k-mesh, bands at 2 k-points): 4.5 min on 32 vCPUs (AMD EPYC).", "Our DFT code, HSE06 single point, 2 runs (cell with vacuum): 19 min (144 atoms, 1 k-point) and 40 min (96 atoms, 2 k-points) on 32 vCPUs (AMD EPYC).", "Our DFT code, HSE06 single point (96 atoms, 1 k-point, cell with vacuum): 4.4 min on 16 vCPUs (AMD EPYC).", "Together these used 55 vCPU-hours.", "These runs were for 3 cuts of its faces together."]}}